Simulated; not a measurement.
{"formula": "NaYTe4O10", "space_group": "P4_2/nbc", "property": "the gap and the moments in a hybrid functional", "method": {"name": "a hybrid functional, starting from the crystal as relaxed in r²SCAN", "program": "dft", "settings": {"hybrid": "r2SCAN0"}, "run_in": "r²SCAN0", "as_run": ["The DFT code calculated the crystal as relaxed in r²SCAN, with no atom moved, in r²SCAN0, which has 25% exact exchange at every range, with the rest of exchange and correlation from r²SCAN."], "in_general": "Bands and any moments are made self-consistent in the hybrid from the ground state's magnetic order, with atoms held and without spin–orbit coupling. The less a crystal screens, the more exact exchange it needs. In our tests against 125 nonmagnetic solids' measured gaps, HSE06 was mostly nearer where PBE0 gave under 5 eV, which averaged 0.5 too wide. PBE0 was nearer above. Beyond 6.5 eV both fell short. The DFT code gives the levels and the moments, and our own scripts find the band edges among them."}, "notes": ["The DFT code calculated the crystal as relaxed in r²SCAN, with no atom moved, in r²SCAN0, which has 25% exact exchange at every range, with the rest of exchange and correlation from r²SCAN."], "values": {"band_gap_by_r²SCAN0_in_eV": 5.54}, "structure": {"origin_choice": 2, "cell": {"a": 8.987, "c": 13.429}, "sites": [["Na", "4c", 0.25, 0.25, 0.25], ["Y", "4a", 0.25, 0.25, 0], ["Te", "16k", 0.0343, 0.5574, 0.1208], ["O", "8j", 0.5473, 0.5473, 0.25], ["O", "16k", 0.0299, 0.1245, 0.9477], ["O", "16k", 0.0936, 0.1695, 0.3716]], "relaxed_in": "r²SCAN", "starting_structure": "a measured one from the Crystallography Open Database"}, "notes_on_the_results": {"notes": ["Band gap (r²SCAN0): 5.54 eV, direct, at Γ. The valence bands are as high at a point near k = (0, 0, 0.22), to within 0.01 eV. r²SCAN's own gap is 3.74 eV, and direct. Here k is in the reciprocal axes of the conventional cell."]}, "run_times": {"this_calculation": ["r²SCAN0 single point with band energies (64 atoms, 8 k-points, bands at 4 k-points): 84 s on 32 vCPUs (AMD EPYC)."]}}